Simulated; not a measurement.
{"material": "amorphous Ta₀.₇Y₀.₃O₂.₂ on GaN", "family": "amorphous insulators on GaN and silicon carbide", "design": {"channel": "GaN", "host": "Ta", "guest": "Y", "share": 0.3, "nitrogen": 0}, "what": "one periodic stack of amorphous Ta₀.₇Y₀.₃O₂.₂ and GaN(0001), with two interfaces", "formula": "Ga120Ta21Y9H18N120O75", "method": "Quenched from the melt with the learned potential PET-MAD, and partly relaxed in r²SCAN with the channel's inner planes held. The barriers use this stack's line-up, HSE06 edges for the channel, and dielectric-dependent PBE0 edges for the vibrating glass. The channel is two mirrored halves, whose backs are capped with hydrogen and face each other across a gap.", "check_against_measurements": {"summary": "Barriers for holes were compared with 18 photoemission values from three groups, mostly of simple oxides on GaN. A change of insulator within one group's values was 0.63 eV off, against 1.03 eV for predicting no change, but among the metal oxides alone it was hardly better than predicting no change. Barriers for electrons failed the same check (1.6 eV off, no better than no change), and oxynitrides, the interface's own dipole and the other properties are unchecked.", "properties": {"barrier for holes": {"bar": "missed, with an error in a change of 0.63 eV, where 0.5 was allowed and predicting no change gives 1.03", "least_change_taken_as_resolved": "0.65 eV"}}, "failed": {"barrier for electrons": "an error in a change of 1.63 eV, against a bar of 0.50 and 1.60 for predicting no change"}}, "known_limit": "Against 12 measured cases on GaN and SiC, ten of this method's conduction edges were within about 0.8 eV, as often high as low. MgO's was about 3 eV too low, and that of an oxide of Al and Ti 1.5 eV too high. So a change in the barrier for electrons between insulators was no better than predicting none.", "caveats": ["By our own rule, a cell is partly crystallised if its cations' strongest Bragg peak is over half a perfect crystal's. Glassy ones have 0.15 to 0.4 of it, and some lie between.", "The hybrid's gaps of these glasses can miss those of real films by about 2 eV either way. Silica's is 9.9 eV against a measured 8.9 (Afanas'ev and Stesmans, 2000), and MgO's barriers on GaN are 2.3 eV for holes and 0.1 for electrons, against a measured 1.2 and 2.8 (Supardan and colleagues, 2019)."], "against_photoemission": "This very pair wasn't compared. In the check's Ta₂O₅ on GaN, the insulator's conduction edge over the channel's valence edge is 0.78 eV above one group's measured value, and the barrier for holes is 0.44 eV above one group's measured value. This design may miss by another amount.", "quench_ps": 13.8, "partly_crystallised": false, "strongest_bragg_peak_of_the_cations": 0.301, "barriers_ev": {"electrons": 1.43, "holes": 1.267}, "r2scan_gap_at_one_k_point_ev": 2.335, "largest_force_left_ev_angstrom": 0.132, "structure_from_learned_potential": {"lattice_angstrom": [[9.567, 5.524, 0.0], [-9.567, 5.524, 0.0], [0.0, 0.0, 44.603]], "sites_fractional": [["Ga", 0.0034, 0.5043, 0.629], ["Ga", 0.1674, 0.8359, 0.6307], ["Ga", 0.0024, 0.006, 0.6336], ["Ga", 0.1715, 0.3354, 0.6295], ["Ga", 0.3367, 0.6681, 0.6271], ["Ga", 0.3361, 0.1665, 0.629], ["Ga", 0.4998, 0.4952, 0.6273], ["Ga", 0.6654, 0.8275, 0.6302], ["Ga", 0.5039, 0.0007, 0.6302], ["Ga", 0.6678, 0.331, 0.626], ["Ga", 0.8361, 0.6674, 0.6282], ["Ga", 0.826, 0.1597, 0.6288], ["N", 0.1694, 0.6712, 0.6146], ["N", 0.3347, 0.9982, 0.6158], ["N", 0.1684, 0.1676, 0.6156], ["N", 0.3353, 0.4991, 0.6139], ["N", 0.504, 0.8346, 0.6148], ["N", 0.4994, 0.3306, 0.6132], ["N", 0.6671, 0.6628, 0.614], ["N", 0.8337, 0.9951, 0.6159], ["N", 0.666, 0.164, 0.613], ["N", 0.8363, 0.5008, 0.6145], ["N", 0.0023, 0.8384, 0.6165], ["N", 0.9995, 0.3323, 0.6168], ["Ga", 0.167, 0.6679, 0.5709], ["Ga", 0.3337, 0.9995, 0.5716], ["Ga", 0.1664, 0.1663, 0.5716], ["Ga", 0.3335, 0.4995, 0.5704], ["Ga", 0.5014, 0.8342, 0.5711], ["Ga", 0.4993, 0.3327, 0.5701], ["Ga", 0.6667, 0.6665, 0.5707], ["Ga", 0.8338, 0.9987, 0.5718], ["Ga", 0.6664, 0.1655, 0.5702], ["Ga", 0.834, 0.5004, 0.5706], ["Ga", 0.0009, 0.8352, 0.5719], ["Ga", 0.9998, 0.3331, 0.5717], ["N", 0.0, 0.5, 0.5565], ["N", 0.1667, 0.8333, 0.5565], ["N", 0.0, 0.0, 0.5565], ["N", 0.1667, 0.3333, 0.5565], ["N", 0.3333, 0.6667, 0.5565], ["N", 0.3333, 0.1667, 0.5565], ["N", 0.5, 0.5, 0.5565], ["N", 0.6667, 0.8333, 0.5565], ["N", 0.5, 0.0, 0.5565], ["N", 0.6667, 0.3333, 0.5565], ["N", 0.8333, 0.6667, 0.5565], ["N", 0.8333, 0.1667, 0.5565], ["Ga", 0.0, 0.5, 0.5126], ["Ga", 0.1667, 0.8333, 0.5126], ["Ga", 0.0, 0.0, 0.5126], ["Ga", 0.1667, 0.3333, 0.5126], ["Ga", 0.3333, 0.6667, 0.5126], ["Ga", 0.3333, 0.1667, 0.5126], ["Ga", 0.5, 0.5, 0.5126], ["Ga", 0.6667, 0.8333, 0.5126], ["Ga", 0.5, 0.0, 0.5126], ["Ga", 0.6667, 0.3333, 0.5126], ["Ga", 0.8333, 0.6667, 0.5126], ["Ga", 0.8333, 0.1667, 0.5126], ["N", 0.1667, 0.6667, 0.4982], ["N", 0.3333, 1.0, 0.4982], ["N", 0.1667, 0.1667, 0.4982], ["N", 0.3333, 0.5, 0.4982], ["N", 0.5, 0.8333, 0.4982], ["N", 0.5, 0.3333, 0.4982], ["N", 0.6667, 0.6667, 0.4982], ["N", 0.8333, 1.0, 0.4982], ["N", 0.6667, 0.1667, 0.4982], ["N", 0.8333, 0.5, 0.4982], ["N", 0.0, 0.8333, 0.4982], ["N", 1.0, 0.3333, 0.4982], ["Ga", 0.1667, 0.6667, 0.4544], ["Ga", 0.3333, 1.0, 0.4544], ["Ga", 0.1667, 0.1667, 0.4544], ["Ga", 0.3333, 0.5, 0.4544], ["Ga", 0.5, 0.8333, 0.4544], ["Ga", 0.5, 0.3333, 0.4544], ["Ga", 0.6667, 0.6667, 0.4544], ["Ga", 0.8333, 1.0, 0.4544], ["Ga", 0.6667, 0.1667, 0.4544], ["Ga", 0.8333, 0.5, 0.4544], ["Ga", 0.0, 0.8333, 0.4544], ["Ga", 1.0, 0.3333, 0.4544], ["N", 0.0, 0.5, 0.44], ["N", 0.1667, 0.8333, 0.44], ["N", 0.0, 0.0, 0.44], ["N", 0.1667, 0.3333, 0.44], ["N", 0.3333, 0.6667, 0.44], ["N", 0.3333, 0.1667, 0.44], ["N", 0.5, 0.5, 0.44], ["N", 0.6667, 0.8333, 0.44], ["N", 0.5, 0.0, 0.44], ["N", 0.6667, 0.3333, 0.44], ["N", 0.8333, 0.6667, 0.44], ["N", 0.8333, 0.1667, 0.44], ["Ga", 0.0, 0.5, 0.3961], ["Ga", 0.1667, 0.8333, 0.3961], ["Ga", 0.0, 0.0, 0.3961], ["Ga", 0.1667, 0.3333, 0.3961], ["Ga", 0.3333, 0.6667, 0.3961], ["Ga", 0.3333, 0.1667, 0.3961], ["Ga", 0.5, 0.5, 0.3961], ["Ga", 0.6667, 0.8333, 0.3961], ["Ga", 0.5, 0.0, 0.3961], ["Ga", 0.6667, 0.3333, 0.3961], ["Ga", 0.8333, 0.6667, 0.3961], ["Ga", 0.8333, 0.1667, 0.3961], ["N", 0.1667, 0.6667, 0.3818], ["N", 0.3333, 1.0, 0.3818], ["N", 0.1667, 0.1667, 0.3818], ["N", 0.3333, 0.5, 0.3818], ["N", 0.5, 0.8333, 0.3818], ["N", 0.5, 0.3333, 0.3818], ["N", 0.6667, 0.6667, 0.3818], ["N", 0.8333, 1.0, 0.3818], ["N", 0.6667, 0.1667, 0.3818], ["N", 0.8333, 0.5, 0.3818], ["N", 0.0, 0.8333, 0.3818], ["N", 1.0, 0.3333, 0.3818], ["H", 0.3333, 1.0, 0.3589], ["H", 0.1667, 0.1667, 0.3589], ["H", 0.3333, 0.5, 0.3589], ["H", 0.5, 0.8333, 0.3589], ["H", 0.6667, 0.6667, 0.3589], ["H", 0.6667, 0.1667, 0.3589], ["H", 0.8333, 0.5, 0.3589], ["H", 0.0, 0.8333, 0.3589], ["H", 1.0, 0.3333, 0.3589], ["Ga", 0.0006, 0.5031, 0.9996], ["Ga", 0.1667, 0.8357, 0.0022], ["Ga", 0.9978, 0.0003, 1.0], ["Ga", 0.1666, 0.3342, 0.9998], ["Ga", 0.3329, 0.6668, 0.9978], ["Ga", 0.332, 0.1717, 0.0043], ["Ga", 0.4977, 0.4997, 0.9983], ["Ga", 0.6612, 0.8305, 0.9997], ["Ga", 0.5025, 0.0041, 0.002], ["Ga", 0.6699, 0.3367, 0.0005], ["Ga", 0.8295, 0.6667, 0.9995], ["Ga", 0.8341, 0.1678, 0.9998], ["N", 0.1678, 0.6686, 0.0139], ["N", 0.334, 0.0039, 0.0156], ["N", 0.1628, 0.1673, 0.0154], ["N", 0.3326, 0.5004, 0.0138], ["N", 0.4965, 0.8344, 0.0142], ["N", 0.5023, 0.3375, 0.0144], ["N", 0.6625, 0.6648, 0.0141], ["N", 0.8286, 0.997, 0.0139], ["N", 0.6696, 0.1695, 0.0146], ["N", 0.8364, 0.5042, 0.0151], ["N", 0.998, 0.8339, 0.0139], ["N", 0.0014, 0.3366, 0.0136], ["Ga", 0.1672, 0.6663, 0.0579], ["Ga", 0.3336, 0.0002, 0.0591], ["Ga", 0.1653, 0.1668, 0.0588], ["Ga", 0.3336, 0.5003, 0.0576], ["Ga", 0.4993, 0.8327, 0.058], ["Ga", 0.5015, 0.3354, 0.0584], ["Ga", 0.666, 0.6661, 0.0578], ["Ga", 0.8323, 0.9992, 0.0578], ["Ga", 0.6677, 0.1675, 0.0583], ["Ga", 0.8344, 0.5011, 0.0582], ["Ga", 0.9991, 0.8331, 0.058], ["Ga", 0.0004, 0.3341, 0.0578], ["N", 0.0, 0.5, 0.0726], ["N", 0.1667, 0.8333, 0.0726], ["N", 0.0, 0.0, 0.0726], ["N", 0.1667, 0.3333, 0.0726], ["N", 0.3333, 0.6667, 0.0726], ["N", 0.3333, 0.1667, 0.0726], ["N", 0.5, 0.5, 0.0726], ["N", 0.6667, 0.8333, 0.0726], ["N", 0.5, 0.0, 0.0726], ["N", 0.6667, 0.3333, 0.0726], ["N", 0.8333, 0.6667, 0.0726], ["N", 0.8333, 0.1667, 0.0726], ["Ga", 0.0, 0.5, 0.1165], ["Ga", 0.1667, 0.8333, 0.1165], ["Ga", 0.0, 0.0, 0.1165], ["Ga", 0.1667, 0.3333, 0.1165], ["Ga", 0.3333, 0.6667, 0.1165], ["Ga", 0.3333, 0.1667, 0.1165], ["Ga", 0.5, 0.5, 0.1165], ["Ga", 0.6667, 0.8333, 0.1165], ["Ga", 0.5, 0.0, 0.1165], ["Ga", 0.6667, 0.3333, 0.1165], ["Ga", 0.8333, 0.6667, 0.1165], ["Ga", 0.8333, 0.1667, 0.1165], ["N", 0.1667, 0.6667, 0.1308], ["N", 0.3333, 1.0, 0.1308], ["N", 0.1667, 0.1667, 0.1308], ["N", 0.3333, 0.5, 0.1308], ["N", 0.5, 0.8333, 0.1308], ["N", 0.5, 0.3333, 0.1308], ["N", 0.6667, 0.6667, 0.1308], ["N", 0.8333, 1.0, 0.1308], ["N", 0.6667, 0.1667, 0.1308], ["N", 0.8333, 0.5, 0.1308], ["N", 0.0, 0.8333, 0.1308], ["N", 1.0, 0.3333, 0.1308], ["Ga", 0.1667, 0.6667, 0.1747], ["Ga", 0.3333, 1.0, 0.1747], ["Ga", 0.1667, 0.1667, 0.1747], ["Ga", 0.3333, 0.5, 0.1747], ["Ga", 0.5, 0.8333, 0.1747], ["Ga", 0.5, 0.3333, 0.1747], ["Ga", 0.6667, 0.6667, 0.1747], ["Ga", 0.8333, 1.0, 0.1747], ["Ga", 0.6667, 0.1667, 0.1747], ["Ga", 0.8333, 0.5, 0.1747], ["Ga", 0.0, 0.8333, 0.1747], ["Ga", 1.0, 0.3333, 0.1747], ["N", 0.0, 0.5, 0.189], ["N", 0.1667, 0.8333, 0.189], ["N", 0.0, 0.0, 0.189], ["N", 0.1667, 0.3333, 0.189], ["N", 0.3333, 0.6667, 0.189], ["N", 0.3333, 0.1667, 0.189], ["N", 0.5, 0.5, 0.189], ["N", 0.6667, 0.8333, 0.189], ["N", 0.5, 0.0, 0.189], ["N", 0.6667, 0.3333, 0.189], ["N", 0.8333, 0.6667, 0.189], ["N", 0.8333, 0.1667, 0.189], ["Ga", 0.0, 0.5, 0.2329], ["Ga", 0.1667, 0.8333, 0.2329], ["Ga", 0.0, 0.0, 0.2329], ["Ga", 0.1667, 0.3333, 0.2329], ["Ga", 0.3333, 0.6667, 0.2329], ["Ga", 0.3333, 0.1667, 0.2329], ["Ga", 0.5, 0.5, 0.2329], ["Ga", 0.6667, 0.8333, 0.2329], ["Ga", 0.5, 0.0, 0.2329], ["Ga", 0.6667, 0.3333, 0.2329], ["Ga", 0.8333, 0.6667, 0.2329], ["Ga", 0.8333, 0.1667, 0.2329], ["N", 0.1667, 0.6667, 0.2473], ["N", 0.3333, 1.0, 0.2473], ["N", 0.1667, 0.1667, 0.2473], ["N", 0.3333, 0.5, 0.2473], ["N", 0.5, 0.8333, 0.2473], ["N", 0.5, 0.3333, 0.2473], ["N", 0.6667, 0.6667, 0.2473], ["N", 0.8333, 1.0, 0.2473], ["N", 0.6667, 0.1667, 0.2473], ["N", 0.8333, 0.5, 0.2473], ["N", 0.0, 0.8333, 0.2473], ["N", 1.0, 0.3333, 0.2473], ["H", 0.3333, 1.0, 0.2701], ["H", 0.1667, 0.1667, 0.2701], ["H", 0.3333, 0.5, 0.2701], ["H", 0.5, 0.8333, 0.2701], ["H", 0.6667, 0.6667, 0.2701], ["H", 0.6667, 0.1667, 0.2701], ["H", 0.8333, 0.5, 0.2701], ["H", 0.0, 0.8333, 0.2701], ["H", 1.0, 0.3333, 0.2701], ["O", 0.4626, 0.482, 0.9558], ["O", 0.7956, 0.0191, 0.7209], ["O", 0.0278, 0.0482, 0.6743], ["O", 0.3594, 0.161, 0.9081], ["O", 0.8084, 0.2533, 0.7175], ["O", 0.3665, 0.4601, 0.9041], ["O", 0.498, 0.0349, 0.9604], ["O", 0.7293, 0.196, 0.7844], ["O", 0.1147, 0.1929, 0.7354], ["O", 0.8114, 0.6775, 0.8439], ["O", 0.199, 0.8661, 0.9606], ["Y", 0.6738, 0.7664, 0.8249], ["O", 0.9951, 0.1669, 0.7983], ["O", 0.8236, 0.1911, 0.8433], ["O", 0.5238, 0.0, 0.6709], ["Ta", 0.806, 0.8867, 0.7441], ["Y", 0.8798, 0.7878, 0.8874], ["O", 0.9808, 0.8971, 0.7392], ["Ta", 0.3462, 0.0245, 0.9423], ["O", 0.3109, 0.9111, 0.9077], ["O", 0.1692, 0.3102, 0.9579], ["Ta", 0.1813, 0.5592, 0.7954], ["O", 0.8822, 0.6553, 0.7831], ["O", 0.3769, 0.4902, 0.7268], ["Y", 0.1793, 0.0429, 0.7045], ["Ta", 0.7842, 0.0462, 0.8725], ["O", 0.613, 0.7858, 0.96], ["Ta", 0.0535, 0.8043, 0.7682], ["O", 0.6546, 0.4662, 0.7145], ["Ta", 0.3012, 0.031, 0.872], ["Y", 0.8131, 0.4168, 0.7443], ["O", 0.2345, 0.4317, 0.781], ["Ta", 0.3685, 0.8477, 0.7542], ["O", 0.0937, 0.4415, 0.7154], ["O", 0.7989, 0.1301, 0.6693], ["Ta", 0.2844, 0.5098, 0.8668], ["O", 0.1535, 0.7115, 0.7808], ["Y", 0.982, 0.2189, 0.6994], ["Ta", 0.8393, 0.5168, 0.9382], ["O", 0.3654, 0.246, 0.7254], ["Y", 0.9008, 0.3911, 0.8698], ["O", 0.0274, 0.5532, 0.6696], ["O", 0.8594, 0.1696, 0.9593], ["Ta", 0.3002, 0.3021, 0.9307], ["O", 0.7577, 0.8798, 0.7829], ["O", 0.3251, 0.6521, 0.9569], ["Ta", 0.1082, 0.6874, 0.6993], ["Ta", 0.6519, 0.0771, 0.7027], ["O", 0.5848, 0.5491, 0.8102], ["O", 0.6474, 0.3086, 0.6662], ["Ta", 0.4695, 0.8358, 0.8658], ["O", 0.4836, 0.6674, 0.8557], ["O", 0.1395, 0.1973, 0.9086], ["O", 0.0237, 0.438, 0.8265], ["O", 0.0022, 0.5245, 0.9572], ["O", 0.0991, 0.9362, 0.7966], ["O", 0.7241, 0.3797, 0.8349], ["Ta", 0.5063, 0.6555, 0.9311], ["O", 0.6515, 0.6859, 0.9068], ["O", 0.6829, 0.7127, 0.7288], ["O", 0.6193, 0.9289, 0.8391], ["O", 0.3366, 0.6518, 0.6675], ["O", 0.371, 0.7073, 0.7774], ["O", 0.3505, 0.1691, 0.6706], ["O", 0.1877, 0.3576, 0.6715], ["Ta", 0.7389, 0.5303, 0.8122], ["O", 0.6478, 0.7705, 0.6701], ["O", 0.2244, 0.3438, 0.8487], ["O", 0.8274, 0.6644, 0.6703], ["O", 0.1564, 0.8465, 0.6743], ["Ta", 0.5197, 0.2943, 0.6954], ["O", 0.2676, 0.6973, 0.7184], ["O", 0.5529, 0.1715, 0.7184], ["O", 0.2659, 0.6235, 0.8342], ["Ta", 0.2678, 0.5188, 0.6983], ["Ta", 0.9026, 0.2658, 0.802], ["O", 0.0007, 0.018, 0.9591], ["O", 0.8503, 0.9698, 0.9088], ["O", 0.3214, 0.2371, 0.7856], ["O", 0.6048, 0.9705, 0.8928], ["O", 0.1178, 0.97, 0.8668], ["Y", 0.1825, 0.675, 0.9247], ["O", 0.3937, 0.7112, 0.9022], ["O", 0.3519, 0.9041, 0.8529], ["O", 0.9852, 0.6813, 0.9108], ["Y", 0.1577, 0.1389, 0.8209], ["O", 0.5094, 0.4753, 0.6699], ["O", 0.4158, 0.9901, 0.781], ["Y", 0.5301, 0.1984, 0.7999], ["O", 0.1323, 0.5058, 0.8883], ["O", 0.9711, 0.6391, 0.728], ["Ta", 0.2819, 0.3209, 0.7533], ["O", 0.5333, 0.9268, 0.7311], ["O", 0.9907, 0.4262, 0.7737], ["Ta", 0.6671, 0.6304, 0.6898], ["O", 0.3296, 0.1782, 0.9617], ["O", 0.6606, 0.3955, 0.7779], ["O", 0.8968, 0.2114, 0.8974], ["O", 0.8106, 0.6522, 0.9585], ["O", 0.3744, 0.1574, 0.841], ["O", 0.7763, 0.4248, 0.902], ["Ta", 0.9631, 0.1278, 0.9326], ["O", 0.8504, 0.9383, 0.8537], ["O", 0.2107, 0.8832, 0.7359], ["O", 0.7003, 0.3638, 0.9607]]}, "structure_after_r2scan": {"lattice_angstrom": [[9.567, 5.524, 0.0], [-9.567, 5.524, 0.0], [0.0, 0.0, 44.603]], "sites_fractional": [["Ga", 0.0043, 0.5046, 0.6294], ["Ga", 0.1672, 0.8371, 0.63], ["Ga", 0.0016, 0.0059, 0.6332], ["Ga", 0.1692, 0.3346, 0.6297], ["Ga", 0.3372, 0.6674, 0.628], ["Ga", 0.3356, 0.1671, 0.6287], ["Ga", 0.4993, 0.4951, 0.6273], ["Ga", 0.6659, 0.8276, 0.6301], ["Ga", 0.5027, 0.9995, 0.6297], ["Ga", 0.6671, 0.3301, 0.6262], ["Ga", 0.8356, 0.6672, 0.6281], ["Ga", 0.8246, 0.1587, 0.6291], ["N", 0.17, 0.6715, 0.6149], ["N", 0.3347, 0.999, 0.6154], ["N", 0.1679, 0.1679, 0.6155], ["N", 0.3342, 0.498, 0.6141], ["N", 0.5037, 0.8334, 0.6148], ["N", 0.4999, 0.331, 0.6132], ["N", 0.6669, 0.6623, 0.6139], ["N", 0.8332, 0.9954, 0.6157], ["N", 0.6652, 0.1634, 0.6131], ["N", 0.8367, 0.5004, 0.6148], ["N", 0.0013, 0.8381, 0.6161], ["N", 0.9979, 0.332, 0.6167], ["Ga", 0.1673, 0.668, 0.5711], ["Ga", 0.3338, 0.9997, 0.5713], ["Ga", 0.1663, 0.1665, 0.5716], ["Ga", 0.3332, 0.4993, 0.5706], ["Ga", 0.5012, 0.8338, 0.5712], ["Ga", 0.4995, 0.3329, 0.5701], ["Ga", 0.6667, 0.6664, 0.5706], ["Ga", 0.8337, 0.9988, 0.5718], ["Ga", 0.6664, 0.1655, 0.5702], ["Ga", 0.8341, 0.5004, 0.5708], ["Ga", 0.0005, 0.8351, 0.5717], ["Ga", 0.9995, 0.333, 0.5718], ["N", 0.0, 0.5, 0.5565], ["N", 0.1667, 0.8333, 0.5565], ["N", 0.0, 0.0, 0.5565], ["N", 0.1667, 0.3333, 0.5565], ["N", 0.3333, 0.6667, 0.5565], ["N", 0.3333, 0.1667, 0.5565], ["N", 0.5, 0.5, 0.5565], ["N", 0.6667, 0.8333, 0.5565], ["N", 0.5, 0.0, 0.5565], ["N", 0.6667, 0.3333, 0.5565], ["N", 0.8333, 0.6667, 0.5565], ["N", 0.8333, 0.1667, 0.5565], ["Ga", 0.0, 0.5, 0.5126], ["Ga", 0.1667, 0.8333, 0.5126], ["Ga", 0.0, 0.0, 0.5126], ["Ga", 0.1667, 0.3333, 0.5126], ["Ga", 0.3333, 0.6667, 0.5126], ["Ga", 0.3333, 0.1667, 0.5126], ["Ga", 0.5, 0.5, 0.5126], ["Ga", 0.6667, 0.8333, 0.5126], ["Ga", 0.5, 0.0, 0.5126], ["Ga", 0.6667, 0.3333, 0.5126], ["Ga", 0.8333, 0.6667, 0.5126], ["Ga", 0.8333, 0.1667, 0.5126], ["N", 0.1667, 0.6667, 0.4982], ["N", 0.3333, 1.0, 0.4982], ["N", 0.1667, 0.1667, 0.4982], ["N", 0.3333, 0.5, 0.4982], ["N", 0.5, 0.8333, 0.4982], ["N", 0.5, 0.3333, 0.4982], ["N", 0.6667, 0.6667, 0.4982], ["N", 0.8333, 1.0, 0.4982], ["N", 0.6667, 0.1667, 0.4982], ["N", 0.8333, 0.5, 0.4982], ["N", 0.0, 0.8333, 0.4982], ["N", 1.0, 0.3333, 0.4982], ["Ga", 0.1667, 0.6667, 0.4544], ["Ga", 0.3333, 1.0, 0.4544], ["Ga", 0.1667, 0.1667, 0.4544], ["Ga", 0.3333, 0.5, 0.4544], ["Ga", 0.5, 0.8333, 0.4544], ["Ga", 0.5, 0.3333, 0.4544], ["Ga", 0.6667, 0.6667, 0.4544], ["Ga", 0.8333, 1.0, 0.4544], ["Ga", 0.6667, 0.1667, 0.4544], ["Ga", 0.8333, 0.5, 0.4544], ["Ga", 0.0, 0.8333, 0.4544], ["Ga", 1.0, 0.3333, 0.4544], ["N", 0.0, 0.5, 0.44], ["N", 0.1667, 0.8333, 0.44], ["N", 0.0, 0.0, 0.44], ["N", 0.1667, 0.3333, 0.44], ["N", 0.3333, 0.6667, 0.44], ["N", 0.3333, 0.1667, 0.44], ["N", 0.5, 0.5, 0.44], ["N", 0.6667, 0.8333, 0.44], ["N", 0.5, 0.0, 0.44], ["N", 0.6667, 0.3333, 0.44], ["N", 0.8333, 0.6667, 0.44], ["N", 0.8333, 0.1667, 0.44], ["Ga", 0.0, 0.5, 0.3961], ["Ga", 0.1667, 0.8333, 0.3961], ["Ga", 0.0, 0.0, 0.3961], ["Ga", 0.1667, 0.3333, 0.3961], ["Ga", 0.3333, 0.6667, 0.3961], ["Ga", 0.3333, 0.1667, 0.3961], ["Ga", 0.5, 0.5, 0.3961], ["Ga", 0.6667, 0.8333, 0.3961], ["Ga", 0.5, 0.0, 0.3961], ["Ga", 0.6667, 0.3333, 0.3961], ["Ga", 0.8333, 0.6667, 0.3961], ["Ga", 0.8333, 0.1667, 0.3961], ["N", 0.1667, 0.6667, 0.3818], ["N", 0.3333, 1.0, 0.3818], ["N", 0.1667, 0.1667, 0.3818], ["N", 0.3333, 0.5, 0.3818], ["N", 0.5, 0.8333, 0.3818], ["N", 0.5, 0.3333, 0.3818], ["N", 0.6667, 0.6667, 0.3818], ["N", 0.8333, 1.0, 0.3818], ["N", 0.6667, 0.1667, 0.3818], ["N", 0.8333, 0.5, 0.3818], ["N", 0.0, 0.8333, 0.3818], ["N", 1.0, 0.3333, 0.3818], ["H", 0.3333, 1.0, 0.3589], ["H", 0.1667, 0.1667, 0.3589], ["H", 0.3333, 0.5, 0.3589], ["H", 0.5, 0.8333, 0.3589], ["H", 0.6667, 0.6667, 0.3589], ["H", 0.6667, 0.1667, 0.3589], ["H", 0.8333, 0.5, 0.3589], ["H", 0.0, 0.8333, 0.3589], ["H", 1.0, 0.3333, 0.3589], ["Ga", 0.0002, 0.5026, 0.9994], ["Ga", 0.1666, 0.8356, 0.0018], ["Ga", 0.9968, 0.999, 0.0003], ["Ga", 0.166, 0.333, 0.9997], ["Ga", 0.3321, 0.666, 0.9972], ["Ga", 0.3315, 0.1709, 0.0042], ["Ga", 0.4968, 0.4992, 0.9977], ["Ga", 0.6597, 0.8293, 0.9985], ["Ga", 0.5021, 0.0038, 0.0014], ["Ga", 0.6696, 0.3362, 0.0003], ["Ga", 0.8289, 0.6661, 0.9993], ["Ga", 0.8339, 0.1671, 0.0005], ["N", 0.1677, 0.6683, 0.0137], ["N", 0.3341, 0.0036, 0.0155], ["N", 0.1625, 0.1665, 0.0155], ["N", 0.3322, 0.4999, 0.0135], ["N", 0.496, 0.8338, 0.0137], ["N", 0.502, 0.3374, 0.0142], ["N", 0.6617, 0.6643, 0.0136], ["N", 0.8273, 0.9952, 0.014], ["N", 0.6689, 0.169, 0.0146], ["N", 0.8362, 0.5037, 0.015], ["N", 0.9976, 0.8326, 0.0139], ["N", 0.0017, 0.3367, 0.0138], ["Ga", 0.1672, 0.6663, 0.0577], ["Ga", 0.3337, 0.0002, 0.059], ["Ga", 0.1653, 0.1668, 0.0588], ["Ga", 0.3335, 0.5002, 0.0574], ["Ga", 0.4993, 0.8328, 0.0576], ["Ga", 0.5015, 0.3355, 0.0582], ["Ga", 0.6657, 0.6661, 0.0575], ["Ga", 0.8318, 0.9987, 0.0578], ["Ga", 0.6673, 0.1673, 0.0583], ["Ga", 0.8344, 0.5011, 0.0581], ["Ga", 0.999, 0.8328, 0.058], ["Ga", 0.0007, 0.3344, 0.0578], ["N", 0.0, 0.5, 0.0726], ["N", 0.1667, 0.8333, 0.0726], ["N", 0.0, 0.0, 0.0726], ["N", 0.1667, 0.3333, 0.0726], ["N", 0.3333, 0.6667, 0.0726], ["N", 0.3333, 0.1667, 0.0726], ["N", 0.5, 0.5, 0.0726], ["N", 0.6667, 0.8333, 0.0726], ["N", 0.5, 0.0, 0.0726], ["N", 0.6667, 0.3333, 0.0726], ["N", 0.8333, 0.6667, 0.0726], ["N", 0.8333, 0.1667, 0.0726], ["Ga", 0.0, 0.5, 0.1165], ["Ga", 0.1667, 0.8333, 0.1165], ["Ga", 0.0, 0.0, 0.1165], ["Ga", 0.1667, 0.3333, 0.1165], ["Ga", 0.3333, 0.6667, 0.1165], ["Ga", 0.3333, 0.1667, 0.1165], ["Ga", 0.5, 0.5, 0.1165], ["Ga", 0.6667, 0.8333, 0.1165], ["Ga", 0.5, 0.0, 0.1165], ["Ga", 0.6667, 0.3333, 0.1165], ["Ga", 0.8333, 0.6667, 0.1165], ["Ga", 0.8333, 0.1667, 0.1165], ["N", 0.1667, 0.6667, 0.1308], ["N", 0.3333, 1.0, 0.1308], ["N", 0.1667, 0.1667, 0.1308], ["N", 0.3333, 0.5, 0.1308], ["N", 0.5, 0.8333, 0.1308], ["N", 0.5, 0.3333, 0.1308], ["N", 0.6667, 0.6667, 0.1308], ["N", 0.8333, 1.0, 0.1308], ["N", 0.6667, 0.1667, 0.1308], ["N", 0.8333, 0.5, 0.1308], ["N", 0.0, 0.8333, 0.1308], ["N", 1.0, 0.3333, 0.1308], ["Ga", 0.1667, 0.6667, 0.1747], ["Ga", 0.3333, 1.0, 0.1747], ["Ga", 0.1667, 0.1667, 0.1747], ["Ga", 0.3333, 0.5, 0.1747], ["Ga", 0.5, 0.8333, 0.1747], ["Ga", 0.5, 0.3333, 0.1747], ["Ga", 0.6667, 0.6667, 0.1747], ["Ga", 0.8333, 1.0, 0.1747], ["Ga", 0.6667, 0.1667, 0.1747], ["Ga", 0.8333, 0.5, 0.1747], ["Ga", 0.0, 0.8333, 0.1747], ["Ga", 1.0, 0.3333, 0.1747], ["N", 0.0, 0.5, 0.189], ["N", 0.1667, 0.8333, 0.189], ["N", 0.0, 0.0, 0.189], ["N", 0.1667, 0.3333, 0.189], ["N", 0.3333, 0.6667, 0.189], ["N", 0.3333, 0.1667, 0.189], ["N", 0.5, 0.5, 0.189], ["N", 0.6667, 0.8333, 0.189], ["N", 0.5, 0.0, 0.189], ["N", 0.6667, 0.3333, 0.189], ["N", 0.8333, 0.6667, 0.189], ["N", 0.8333, 0.1667, 0.189], ["Ga", 0.0, 0.5, 0.2329], ["Ga", 0.1667, 0.8333, 0.2329], ["Ga", 0.0, 0.0, 0.2329], ["Ga", 0.1667, 0.3333, 0.2329], ["Ga", 0.3333, 0.6667, 0.2329], ["Ga", 0.3333, 0.1667, 0.2329], ["Ga", 0.5, 0.5, 0.2329], ["Ga", 0.6667, 0.8333, 0.2329], ["Ga", 0.5, 0.0, 0.2329], ["Ga", 0.6667, 0.3333, 0.2329], ["Ga", 0.8333, 0.6667, 0.2329], ["Ga", 0.8333, 0.1667, 0.2329], ["N", 0.1667, 0.6667, 0.2473], ["N", 0.3333, 1.0, 0.2473], ["N", 0.1667, 0.1667, 0.2473], ["N", 0.3333, 0.5, 0.2473], ["N", 0.5, 0.8333, 0.2473], ["N", 0.5, 0.3333, 0.2473], ["N", 0.6667, 0.6667, 0.2473], ["N", 0.8333, 1.0, 0.2473], ["N", 0.6667, 0.1667, 0.2473], ["N", 0.8333, 0.5, 0.2473], ["N", 0.0, 0.8333, 0.2473], ["N", 1.0, 0.3333, 0.2473], ["H", 0.3333, 1.0, 0.2701], ["H", 0.1667, 0.1667, 0.2701], ["H", 0.3333, 0.5, 0.2701], ["H", 0.5, 0.8333, 0.2701], ["H", 0.6667, 0.6667, 0.2701], ["H", 0.6667, 0.1667, 0.2701], ["H", 0.8333, 0.5, 0.2701], ["H", 0.0, 0.8333, 0.2701], ["H", 1.0, 0.3333, 0.2701], ["O", 0.4584, 0.48, 0.9552], ["O", 0.783, 0.0106, 0.7214], ["O", 0.0236, 0.0467, 0.6738], ["O", 0.3597, 0.1644, 0.9079], ["O", 0.7942, 0.2447, 0.7173], ["O", 0.3598, 0.4585, 0.9042], ["O", 0.4963, 0.031, 0.9598], ["O", 0.7182, 0.1776, 0.7864], ["O", 0.1067, 0.1822, 0.7356], ["O", 0.8137, 0.6684, 0.8438], ["O", 0.1985, 0.866, 0.9604], ["Y", 0.6577, 0.7431, 0.8245], ["O", 0.9856, 0.1634, 0.7988], ["O", 0.8195, 0.1751, 0.8459], ["O", 0.5151, 0.9929, 0.6704], ["Ta", 0.7956, 0.8784, 0.7447], ["Y", 0.8709, 0.7792, 0.8874], ["O", 0.9712, 0.892, 0.7386], ["Ta", 0.3452, 0.0238, 0.9418], ["O", 0.3037, 0.9132, 0.9069], ["O", 0.1646, 0.3033, 0.9578], ["Ta", 0.1707, 0.5524, 0.7967], ["O", 0.876, 0.656, 0.7827], ["O", 0.3644, 0.4863, 0.726], ["Y", 0.176, 0.0455, 0.7041], ["Ta", 0.7797, 0.0361, 0.8764], ["O", 0.6086, 0.7845, 0.9589], ["Ta", 0.0472, 0.8022, 0.7674], ["O", 0.6539, 0.4622, 0.7143], ["Ta", 0.2979, 0.0322, 0.8709], ["Y", 0.8168, 0.4171, 0.7436], ["O", 0.2236, 0.4273, 0.7808], ["Ta", 0.3561, 0.8358, 0.7541], ["O", 0.0797, 0.426, 0.7184], ["O", 0.791, 0.1234, 0.6692], ["Ta", 0.2746, 0.4978, 0.8668], ["O", 0.1454, 0.7053, 0.7797], ["Y", 0.9699, 0.2092, 0.7004], ["Ta", 0.8386, 0.5154, 0.9382], ["O", 0.3606, 0.249, 0.7247], ["Y", 0.9026, 0.3835, 0.8719], ["O", 0.0365, 0.5553, 0.6703], ["O", 0.8617, 0.1691, 0.9603], ["Ta", 0.3024, 0.3003, 0.9304], ["O", 0.7504, 0.8643, 0.7836], ["O", 0.3222, 0.6501, 0.9563], ["Ta", 0.1013, 0.6961, 0.699], ["Ta", 0.6403, 0.0679, 0.7027], ["O", 0.5833, 0.5238, 0.8124], ["O", 0.6435, 0.304, 0.6663], ["Ta", 0.4428, 0.8113, 0.8584], ["O", 0.468, 0.6386, 0.8548], ["O", 0.1399, 0.1966, 0.9087], ["O", 0.0403, 0.4263, 0.8296], ["O", 0.0014, 0.5235, 0.9571], ["O", 0.0984, 0.9371, 0.7951], ["O", 0.7623, 0.3808, 0.8329], ["Ta", 0.4989, 0.6548, 0.9297], ["O", 0.6449, 0.6823, 0.9059], ["O", 0.6734, 0.7056, 0.7287], ["O", 0.5698, 0.8857, 0.8289], ["O", 0.3397, 0.6452, 0.668], ["O", 0.361, 0.6991, 0.7779], ["O", 0.3468, 0.1715, 0.67], ["O", 0.1718, 0.3536, 0.6715], ["Ta", 0.7478, 0.5236, 0.8125], ["O", 0.6536, 0.7702, 0.6697], ["O", 0.2236, 0.3336, 0.8487], ["O", 0.8292, 0.6607, 0.6703], ["O", 0.1532, 0.8522, 0.673], ["Ta", 0.5157, 0.2918, 0.6953], ["O", 0.2523, 0.6892, 0.7176], ["O", 0.5356, 0.1584, 0.7175], ["O", 0.2659, 0.6375, 0.8362], ["Ta", 0.2509, 0.5135, 0.6988], ["Ta", 0.889, 0.2564, 0.8051], ["O", 0.9997, 0.0117, 0.9596], ["O", 0.8566, 0.9679, 0.9097], ["O", 0.3173, 0.2357, 0.7846], ["O", 0.5911, 0.9583, 0.8853], ["O", 0.1166, 0.9802, 0.8641], ["Y", 0.1826, 0.6761, 0.9238], ["O", 0.391, 0.7094, 0.9004], ["O", 0.3328, 0.8983, 0.8514], ["O", 0.9828, 0.6786, 0.9109], ["Y", 0.1546, 0.1368, 0.8203], ["O", 0.5112, 0.4744, 0.6696], ["O", 0.4016, 0.9841, 0.7787], ["Y", 0.519, 0.1896, 0.7975], ["O", 0.1271, 0.4995, 0.8898], ["O", 0.9617, 0.6391, 0.7275], ["Ta", 0.272, 0.3174, 0.7528], ["O", 0.5191, 0.9139, 0.7303], ["O", 0.9767, 0.4265, 0.7781], ["Ta", 0.6676, 0.628, 0.6897], ["O", 0.3283, 0.1762, 0.9618], ["O", 0.6666, 0.3881, 0.7777], ["O", 0.8923, 0.205, 0.9005], ["O", 0.8082, 0.6501, 0.9583], ["O", 0.3789, 0.1586, 0.8398], ["O", 0.7741, 0.4238, 0.902], ["Ta", 0.9692, 0.1301, 0.9343], ["O", 0.8175, 0.9133, 0.8547], ["O", 0.2003, 0.8762, 0.7341], ["O", 0.6991, 0.3611, 0.9604]]}, "definitions": "The barrier for holes is the channel's valence edge less the insulator's, and that for electrons is the insulator's conduction edge less the channel's. By our own rule, the glass's valence edge passes over one filled level for every 20 anions, which in oxides usually puts it 0.2 to 0.7 eV under the highest, and with nitrogen can put it further. Its conduction edge passes over up to as many empty levels that are spread over fewer than ten atoms.", "run_times": ["r²SCAN and HSE06 on the channel's crystal (4 atoms): 11 s on 16 vCPUs (Intel Xeon).", "melt, quench and vibrations of the glass with PET-MAD, 6 runs (96 atoms): 1,650 to 1,811 s each on 4 vCPUs (AMD EPYC).", "r²SCAN relaxation of the glass in the DFT code, 6 runs (96 atoms): 253 to 549 s each on 16 vCPUs (AMD EPYC, Intel Xeon).", "levels of the glass in the DFT code, once with HSE06 and twice with dielectric-dependent PBE0, 6 runs (96 atoms): 205 to 773 s each on 16 vCPUs (AMD EPYC, Intel Xeon).", "melt and quench of the insulator on the channel with PET-MAD, 10 runs (273 atoms): 697 to 4,162 s each on 16 vCPUs (AMD EPYC, Intel Xeon).", "r²SCAN relaxation of the stack in the DFT code, 10 runs (363 atoms): 360 to 824 s each on 16 vCPUs (AMD EPYC, Intel Xeon)."]}